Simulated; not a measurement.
{"material": "amorphous Si₂Ta₂O₉ on monolayer MoS₂", "family": "amorphous insulators on monolayer channels", "design": {"channel": "MoS2", "host": "Si", "guest": "Ta", "share": 0.5, "nitrogen": 0}, "what": "one periodic stack of amorphous Si₂Ta₂O₉ and monolayer MoS₂, with two interfaces", "formula": "Mo12Ta18H8O85S24Si18", "method": "A stack is periodic, with one perfect trigonal prismatic sheet of 12 formula units between the two faces of a film of the insulator. The film was melted and quenched alone by the learned potential PET-MAD, with every mass set to 25 u, and four hydrogens on each face, which extra anions balance (two H₂O in an oxide). Restraints kept it within 21 Å, the anions apart, and each hydrogen on an anion near its face. That potential, with D3's dispersion, laid the sheet on the film and set the stack's height. Then r²SCAN+rVV10 relaxed its atoms for up to about eight steps at Γ, and r²SCAN at one other k-point lined up the sheet and the film's middle by the potentials at their atoms. The insulator's edges are medians over 6 cells of the glass alone, which PET-MAD quenched and r²SCAN relaxed. They are from PBE0 with 1/ε∞ of exact exchange, in one snapshot of PET-MAD's zero-point and 300 K vibrations. The sheet is cut from the 2H crystal, as r²SCAN+rVV10 relaxes that. Its edges are the free sheet's in HSE06, each moved as spin–orbit coupling moves r²SCAN's. The code is our DFT code, but for the crystal, the spin–orbit shifts and the glass's ε∞, which are VASP's.", "check_against_measurements": {"summary": "This method failed its check, against 20 barriers for holes by photoemission on MoS₂ and WS₂ of one or more layers. A change of insulator was 1.31 eV off (root mean square), where 0.5 was allowed and predicting no change gives 1.28. The values were 1.0 eV off, and the worst, one each of TiO₂ and ZnO, 2.5 eV. Three changes of channel on silica were 0.95 eV off, against 0.57. Six conduction edges by internal photoemission were from 0.4 eV too low to 1.4 eV too high. These figures are from before hydrogen was tethered to the anions in the melt. The channel's gap, which the barrier for electrons subtracts, is unchecked, as are the density, the permittivity and the bonds.", "properties": {}}, "caveats": ["The barriers rest on the dipoles of the film's faces, which the potential and the assumed amount of hydrogen set, and the standard errors leave that out. The potential feels no long-range field, and nothing keeps a film unpolarised. So a stack's barriers are for the film's middle, between faces whose own can differ by 2 eV. An insulator that is grown on a sheet may meet it quite differently, and its screening of the sheet's gap isn't included.", "A stack has a gap if r²SCAN gives it over 0.3 eV at its one k-point. The others are averaged in, and the mean is unsound if they are the majority.", "By our own rule, a cell is partly crystallised if its cations' strongest Bragg peak is over half a perfect crystal's. Glassy ones have 0.15 to 0.4 of it, and some lie between.", "The hybrid's gaps of these glasses can miss those of real films by about 2 eV either way. Silica's is 9.9 eV against a measured 8.9 (Afanas'ev and Stesmans, 2000).", "The quick quench leaves defects in some films, such as molecules of water, or silicon with under four anions."], "against_photoemission": "This very pair wasn't compared. In the check's SiO₂ on monolayer MoS₂, the insulator's conduction edge over the channel's valence edge is 1.41 eV above one group's measured value. In the check's SiO₂ on multilayer MoS₂, the insulator's conduction edge over the channel's valence edge is 0.97 eV above one group's measured value. This design may miss by another amount.", "this_stack": {"electron_barrier_ev": 1.559, "hole_barrier_ev": 3.111, "r2scan_gap_at_one_k_point_ev": 2.132}, "mean_of_all_stacks": {"electron_barrier_ev": 1.245, "hole_barrier_ev": 3.424, "percent_with_a_gap": 100.0}, "partly_crystallised": false, "strongest_bragg_peak_of_the_cations": 0.303, "closest_pair_across_without_hydrogen": {"atoms": "S–O", "angstrom": 2.97}, "hydrogens_on_no_anion": 0, "oxygens_with_two_or_more_hydrogens": 1, "silicons_with_under_four_anions": 0, "quench_ps": 14.7, "structure_from_learned_potential": {"lattice_angstrom": [[11.0, 0.0, 0.0], [-5.5, 9.526, 0.0], [0.0, 0.0, 25.799]], "sites_fractional": [["Mo", 0.1645, 0.6703, 0.0557], ["S", 0.8313, 0.3367, 0.9953], ["S", 0.8311, 0.337, 0.1161], ["Mo", 0.3326, 0.0042, 0.0553], ["S", 0.9981, 0.6695, 0.9951], ["S", 0.9971, 0.6696, 0.1155], ["Mo", 0.1644, 0.171, 0.0555], ["S", 0.8312, 0.8373, 0.9954], ["S", 0.8324, 0.8375, 0.1159], ["Mo", 0.3305, 0.5032, 0.056], ["S", 0.9974, 0.1704, 0.9955], ["S", 0.9978, 0.1708, 0.116], ["Mo", 0.4988, 0.839, 0.0561], ["S", 0.1644, 0.5031, 0.9956], ["S", 0.1639, 0.5037, 0.116], ["Mo", 0.4989, 0.3372, 0.0557], ["S", 0.1653, 0.0043, 0.9951], ["S", 0.1649, 0.0044, 0.1147], ["Mo", 0.6657, 0.6704, 0.0559], ["S", 0.3315, 0.3371, 0.9957], ["S", 0.3316, 0.3373, 0.1161], ["Mo", 0.8315, 0.004, 0.0559], ["S", 0.4979, 0.6721, 0.9968], ["S", 0.4983, 0.671, 0.116], ["Mo", 0.6655, 0.171, 0.0557], ["S", 0.3322, 0.8373, 0.9954], ["S", 0.3316, 0.8378, 0.1159], ["Mo", 0.8317, 0.5028, 0.0557], ["S", 0.4993, 0.1714, 0.9952], ["S", 0.4984, 0.1706, 0.1158], ["Mo", 0.9977, 0.836, 0.0552], ["S", 0.6664, 0.5036, 0.9959], ["S", 0.6655, 0.5041, 0.116], ["Mo", 0.997, 0.3366, 0.0558], ["S", 0.6654, 0.0044, 0.9956], ["S", 0.6657, 0.0052, 0.1162], ["O", 0.5764, 0.0191, 0.4994], ["Ta", 0.2344, 0.1327, 0.5517], ["O", 0.2223, 0.2593, 0.8013], ["Ta", 0.534, 0.9979, 0.4254], ["Si", 0.2596, 0.6476, 0.4595], ["O", 0.2185, 0.7858, 0.5478], ["Ta", 0.6889, 0.6089, 0.5219], ["O", 0.697, 0.467, 0.2416], ["O", 0.5397, 0.178, 0.4412], ["O", 0.9979, 0.7772, 0.5836], ["Ta", 0.6573, 0.6051, 0.3878], ["Si", 0.1898, 0.3534, 0.7633], ["O", 0.7498, 0.0676, 0.4285], ["O", 0.0349, 0.0361, 0.5454], ["Si", 0.6561, 0.3404, 0.4451], ["O", 0.8837, 0.6781, 0.4933], ["O", 0.2635, 0.7987, 0.7664], ["O", 0.4425, 0.7766, 0.5791], ["O", 0.8902, 0.305, 0.6327], ["O", 0.3456, 0.0531, 0.5418], ["O", 0.5115, 0.5206, 0.9039], ["O", 0.4797, 0.1093, 0.7722], ["O", 0.1534, 0.8309, 0.2103], ["O", 0.8718, 0.8298, 0.6702], ["O", 0.3057, 0.39, 0.4061], ["Si", 0.5453, 0.1175, 0.6503], ["O", 0.5387, 0.0358, 0.5984], ["O", 0.8119, 0.3473, 0.4491], ["Ta", 0.3195, 0.4785, 0.5653], ["O", 0.769, 0.7895, 0.5616], ["Ta", 0.7993, 0.6659, 0.7126], ["O", 0.3307, 0.4779, 0.7356], ["Ta", 0.3469, 0.1781, 0.7907], ["Ta", 0.8028, 0.4415, 0.6179], ["O", 0.883, 0.7294, 0.7796], ["O", 0.5117, 0.5928, 0.3483], ["O", 0.6477, 0.6652, 0.4523], ["Ta", 0.4377, 0.0426, 0.3236], ["O", 0.0495, 0.2529, 0.4419], ["O", 0.744, 0.4873, 0.7529], ["O", 0.9811, 0.0081, 0.3097], ["O", 0.1924, 0.1223, 0.2345], ["O", 0.872, 0.5778, 0.6675], ["O", 0.646, 0.0865, 0.6899], ["O", 0.537, 0.8985, 0.7702], ["O", 0.5219, 0.9746, 0.8701], ["O", 0.0879, 0.4412, 0.3292], ["O", 0.47, 0.3051, 0.846], ["Si", 0.8617, 0.8486, 0.3035], ["Si", 0.8271, 0.5684, 0.8045], ["Ta", 0.4036, 0.9441, 0.8108], ["O", 0.8381, 0.44, 0.3234], ["O", 0.6061, 0.6007, 0.7062], ["O", 0.9541, 0.5343, 0.8133], ["Ta", 0.1904, 0.1268, 0.3101], ["Si", 0.7641, 0.3784, 0.2659], ["O", 0.1024, 0.6265, 0.4664], ["O", 0.9211, 0.1032, 0.6276], ["O", 0.3876, 0.0599, 0.668], ["O", 0.3041, 0.7424, 0.6684], ["Si", 0.2228, 0.0057, 0.6794], ["Ta", 0.4201, 0.9192, 0.5435], ["O", 0.4555, 0.3301, 0.7397], ["O", 0.4816, 0.9182, 0.2804], ["O", 0.3811, 0.8139, 0.4685], ["Si", 0.0907, 0.8011, 0.2686], ["Si", 0.9963, 0.4935, 0.2984], ["O", 0.3917, 0.1845, 0.3184], ["O", 0.7935, 0.007, 0.7278], ["O", 0.1588, 0.04, 0.627], ["O", 0.9196, 0.4119, 0.2427], ["O", 0.5363, 0.5504, 0.8026], ["O", 0.5499, 0.8526, 0.3781], ["O", 0.7137, 0.5214, 0.584], ["O", 0.1167, 0.3484, 0.5779], ["O", 0.1362, 0.8345, 0.6866], ["O", 0.2436, 0.2052, 0.4835], ["O", 0.7093, 0.8287, 0.2842], ["Ta", 0.0295, 0.668, 0.5273], ["O", 0.3566, 0.6333, 0.2943], ["Si", 0.0029, 0.466, 0.767], ["O", 0.2654, 0.7534, 0.8654], ["O", 0.2168, 0.0748, 0.7329], ["O", 0.1608, 0.1234, 0.3858], ["O", 0.9421, 0.4949, 0.5629], ["Si", 0.4253, 0.7291, 0.6394], ["Ta", 0.8741, 0.2199, 0.4638], ["O", 0.6058, 0.1137, 0.3578], ["Ta", 0.5301, 0.7927, 0.3112], ["Si", 0.6227, 0.9381, 0.7183], ["O", 0.867, 0.1929, 0.536], ["O", 0.2702, 0.5486, 0.505], ["Ta", 0.2764, 0.4852, 0.3469], ["Si", 0.1929, 0.2391, 0.4293], ["O", 0.6343, 0.2851, 0.6409], ["Ta", 0.9342, 0.8969, 0.5995], ["O", 0.64, 0.213, 0.2596], ["O", 0.0744, 0.2552, 0.7174], ["O", 0.6546, 0.4344, 0.395], ["O", 0.8799, 0.3192, 0.7408], ["Si", 0.1957, 0.7385, 0.7112], ["O", 0.5672, 0.8192, 0.6731], ["Si", 0.9564, 0.2383, 0.5896], ["O", 0.1965, 0.9371, 0.3034], ["O", 0.7312, 0.5334, 0.8556], ["O", 0.9275, 0.7728, 0.2673], ["Ta", 0.8901, 0.1859, 0.6964], ["O", 0.8169, 0.7526, 0.3572], ["O", 0.2761, 0.6063, 0.4014], ["O", 0.2834, 0.0123, 0.8347], ["O", 0.1138, 0.4285, 0.7931], ["O", 0.3344, 0.3138, 0.5789], ["O", 0.3609, 0.9444, 0.3848], ["O", 0.6387, 0.423, 0.4931], ["O", 0.074, 0.5762, 0.7198], ["Si", 0.5594, 0.4717, 0.852], ["O", 0.369, 0.5619, 0.6312], ["Si", 0.4817, 0.4858, 0.7448], ["O", 0.2362, 0.3191, 0.3078], ["O", 0.5038, 0.5603, 0.539], ["O", 0.0864, 0.6613, 0.2904], ["H", 0.2029, 0.1982, 0.213], ["H", 0.1805, 0.926, 0.2002], ["H", 0.7605, 0.5675, 0.2418], ["H", 0.677, 0.1507, 0.2546], ["H", 0.5663, 0.619, 0.9116], ["H", 0.617, 0.9966, 0.8642], ["H", 0.3079, 0.6995, 0.8766], ["H", 0.1779, 0.6882, 0.8486]]}, "structure_after_r2scan": {"lattice_angstrom": [[11.0, 0.0, 0.0], [-5.5, 9.526, 0.0], [0.0, 0.0, 25.799]], "sites_fractional": [["Mo", 0.1448, 0.6557, 0.055], ["S", 0.8115, 0.3224, 0.9944], ["S", 0.811, 0.3221, 0.1157], ["Mo", 0.3121, 0.9894, 0.0543], ["S", 0.9781, 0.6551, 0.9942], ["S", 0.9776, 0.6552, 0.1154], ["Mo", 0.145, 0.1567, 0.0546], ["S", 0.8113, 0.8223, 0.9943], ["S", 0.812, 0.8221, 0.1155], ["Mo", 0.3113, 0.4892, 0.055], ["S", 0.9779, 0.1561, 0.9944], ["S", 0.9787, 0.1562, 0.1156], ["Mo", 0.4789, 0.8234, 0.0551], ["S", 0.1447, 0.4891, 0.9944], ["S", 0.1447, 0.4893, 0.1157], ["Mo", 0.4781, 0.3224, 0.0548], ["S", 0.1447, 0.9895, 0.994], ["S", 0.1451, 0.9899, 0.1142], ["Mo", 0.6451, 0.6557, 0.055], ["S", 0.3118, 0.3231, 0.9942], ["S", 0.3115, 0.3226, 0.1154], ["Mo", 0.812, 0.9893, 0.0551], ["S", 0.478, 0.6573, 0.9952], ["S", 0.4785, 0.6562, 0.1157], ["Mo", 0.6448, 0.156, 0.0549], ["S", 0.3115, 0.8216, 0.9942], ["S", 0.3126, 0.8231, 0.115], ["Mo", 0.8116, 0.4888, 0.0551], ["S", 0.4788, 0.1565, 0.9939], ["S", 0.4777, 0.1555, 0.1153], ["Mo", 0.978, 0.8219, 0.0546], ["S", 0.646, 0.4889, 0.9948], ["S", 0.6445, 0.4889, 0.1154], ["Mo", 0.978, 0.3225, 0.0551], ["S", 0.6458, 0.9897, 0.9946], ["S", 0.6455, 0.9899, 0.1157], ["O", 0.59, 0.035, 0.4969], ["Ta", 0.2377, 0.1385, 0.5542], ["O", 0.2318, 0.2668, 0.7999], ["Ta", 0.5368, 0.9988, 0.4232], ["Si", 0.2695, 0.657, 0.4608], ["O", 0.2378, 0.7894, 0.5523], ["Ta", 0.6972, 0.6033, 0.5213], ["O", 0.7033, 0.4732, 0.2402], ["O", 0.533, 0.1747, 0.4379], ["O", 0.0128, 0.7891, 0.5841], ["Ta", 0.6574, 0.6027, 0.3873], ["Si", 0.1978, 0.3571, 0.7605], ["O", 0.7492, 0.0598, 0.4252], ["O", 0.0377, 0.039, 0.5451], ["Si", 0.6527, 0.3357, 0.443], ["O", 0.8915, 0.6706, 0.4976], ["O", 0.2716, 0.8036, 0.7673], ["O", 0.4778, 0.8166, 0.5835], ["O", 0.8955, 0.3005, 0.6316], ["O", 0.3392, 0.0528, 0.537], ["O", 0.5126, 0.5262, 0.8998], ["O", 0.4824, 0.1108, 0.7699], ["O", 0.1571, 0.8274, 0.2106], ["O", 0.8772, 0.8356, 0.6695], ["O", 0.3066, 0.4006, 0.4093], ["Si", 0.5539, 0.1299, 0.6516], ["O", 0.5523, 0.0788, 0.5934], ["O", 0.8068, 0.3401, 0.4482], ["Ta", 0.325, 0.4725, 0.5632], ["O", 0.7745, 0.7846, 0.5615], ["Ta", 0.8063, 0.6703, 0.7115], ["O", 0.3379, 0.4781, 0.7311], ["Ta", 0.3528, 0.1815, 0.7902], ["Ta", 0.8149, 0.4435, 0.6208], ["O", 0.8902, 0.7317, 0.7786], ["O", 0.5109, 0.5941, 0.3495], ["O", 0.6578, 0.6638, 0.4528], ["Ta", 0.4347, 0.0408, 0.3226], ["O", 0.0453, 0.2548, 0.4426], ["O", 0.7514, 0.4907, 0.7506], ["O", 0.983, 0.0074, 0.316], ["O", 0.1861, 0.1296, 0.2393], ["O", 0.8864, 0.5898, 0.6662], ["O", 0.6465, 0.079, 0.6873], ["O", 0.5465, 0.9041, 0.7726], ["O", 0.5374, 0.0079, 0.8703], ["O", 0.0893, 0.4462, 0.3312], ["O", 0.4774, 0.311, 0.8438], ["Si", 0.8647, 0.8493, 0.3047], ["Si", 0.8332, 0.5702, 0.8028], ["Ta", 0.4139, 0.9507, 0.8115], ["O", 0.8396, 0.444, 0.3229], ["O", 0.6125, 0.5968, 0.7014], ["O", 0.9578, 0.5323, 0.8116], ["Ta", 0.1913, 0.1294, 0.3146], ["Si", 0.7699, 0.3844, 0.2647], ["O", 0.1139, 0.6375, 0.4691], ["O", 0.9229, 0.0974, 0.6268], ["O", 0.3933, 0.0633, 0.6678], ["O", 0.3146, 0.7545, 0.6685], ["Si", 0.2288, 0.0107, 0.6797], ["Ta", 0.4357, 0.9378, 0.5435], ["O", 0.4616, 0.3294, 0.7375], ["O", 0.484, 0.9207, 0.2789], ["O", 0.3921, 0.8237, 0.4698], ["Si", 0.0937, 0.8046, 0.2686], ["Si", 0.9992, 0.4985, 0.2993], ["O", 0.3926, 0.1859, 0.3197], ["O", 0.7986, 0.0088, 0.7289], ["O", 0.1644, 0.0454, 0.6276], ["O", 0.9268, 0.4191, 0.2429], ["O", 0.5448, 0.5542, 0.7984], ["O", 0.5497, 0.8517, 0.376], ["O", 0.7211, 0.5103, 0.5827], ["O", 0.1204, 0.3371, 0.5756], ["O", 0.1428, 0.8399, 0.6872], ["O", 0.2483, 0.2331, 0.4895], ["O", 0.7141, 0.831, 0.2845], ["Ta", 0.0462, 0.6748, 0.5322], ["O", 0.3583, 0.6344, 0.2938], ["Si", 0.0098, 0.469, 0.765], ["O", 0.3083, 0.7591, 0.8654], ["O", 0.22, 0.079, 0.7329], ["O", 0.1709, 0.1319, 0.3911], ["O", 0.9639, 0.5037, 0.5681], ["Si", 0.4349, 0.74, 0.6394], ["Ta", 0.8656, 0.2105, 0.4635], ["O", 0.605, 0.1122, 0.3559], ["Ta", 0.5322, 0.7946, 0.3089], ["Si", 0.6275, 0.9379, 0.7196], ["O", 0.8646, 0.186, 0.5361], ["O", 0.2838, 0.558, 0.5056], ["Ta", 0.2786, 0.4915, 0.3483], ["Si", 0.1946, 0.2503, 0.4327], ["O", 0.6508, 0.299, 0.6522], ["Ta", 0.937, 0.9003, 0.599], ["O", 0.6453, 0.2199, 0.2581], ["O", 0.0813, 0.2551, 0.7155], ["O", 0.6518, 0.4309, 0.3935], ["O", 0.8879, 0.3224, 0.7379], ["Si", 0.2045, 0.7456, 0.7117], ["O", 0.5706, 0.8113, 0.6776], ["Si", 0.9591, 0.232, 0.5881], ["O", 0.1983, 0.9404, 0.3038], ["O", 0.7362, 0.5368, 0.8535], ["O", 0.9328, 0.7808, 0.2662], ["Ta", 0.8963, 0.1846, 0.6958], ["O", 0.8186, 0.7458, 0.3563], ["O", 0.2821, 0.6174, 0.4019], ["O", 0.2909, 0.0177, 0.8347], ["O", 0.1221, 0.4322, 0.7902], ["O", 0.3468, 0.3144, 0.5852], ["O", 0.3606, 0.9402, 0.3834], ["O", 0.6363, 0.4176, 0.4916], ["O", 0.0832, 0.5822, 0.7187], ["Si", 0.5657, 0.4783, 0.8494], ["O", 0.3669, 0.5738, 0.6248], ["Si", 0.489, 0.4856, 0.7411], ["O", 0.236, 0.3213, 0.3124], ["O", 0.5119, 0.5567, 0.5409], ["O", 0.0887, 0.6667, 0.2927], ["H", 0.1971, 0.2058, 0.2178], ["H", 0.1739, 0.9149, 0.1953], ["H", 0.7654, 0.5738, 0.2399], ["H", 0.6793, 0.1554, 0.2524], ["H", 0.5428, 0.6242, 0.9035], ["H", 0.6188, 0.9981, 0.8742], ["H", 0.31, 0.7786, 0.9024], ["H", 0.2187, 0.6782, 0.857]]}, "definitions": "The barrier for holes is the channel's valence edge less the insulator's, and that for electrons is the insulator's conduction edge less the channel's. By our own rule, the glass's valence edge passes over one filled level for every 20 anions, which in oxides usually puts it 0.2 to 0.7 eV under the highest, and with nitrogen can put it further. Its conduction edge passes over up to as many empty levels that are spread over fewer than ten atoms.", "run_times": ["r²SCAN and HSE06 on the channel in our DFT code, 2 runs (3 to 12 atoms): 8 to 30 s each on 16 vCPUs (AMD EPYC, Intel Xeon).", "melt, quench and vibrations of the glass with PET-MAD, 6 runs (104 atoms): 1,718 to 2,191 s each on 4 vCPUs (AMD EPYC).", "r²SCAN relaxation of the glass in our DFT code, 6 runs (104 atoms): 182 to 539 s each on 16 vCPUs (AMD EPYC, Intel Xeon).", "levels of the glass in our DFT code, once with HSE06 and twice with dielectric-dependent PBE0, 6 runs (104 atoms): 229 to 577 s each on 16 vCPUs (AMD EPYC, Intel Xeon).", "melt and quench of the film with PET-MAD, 16 runs (129 atoms): 818 to 2,150 s each on 4 vCPUs (AMD EPYC, Intel Xeon).", "relaxation of the sheet on the film with PET-MAD and D3, 16 runs (165 atoms): 249 to 779 s each on 4 vCPUs (AMD EPYC, Intel Xeon).", "r²SCAN+rVV10 relaxation of the stack in our DFT code, 16 runs (165 atoms): 58 to 163 s each on 16 vCPUs (AMD EPYC, Intel Xeon)."]}